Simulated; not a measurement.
{"formula": "C10H14B2Cl4N2O4Pd", "space_group": "P-1", "property": "orbital make-up of the electronic states", "method": {"name": "r²SCAN+rVV10, with Löwdin's projections of the states", "program": "our DFT code", "known_error": "In our tests on 61 crystals, our DFT code and VASP agreed within 0.05 eV on a centre and 1 point on a share nine times in ten, but another choice of orbitals often changes a share by 10 to 60% of itself, and typically moves a centre by 0.1 eV, or by 0.3 for an early metal's d and 0.7 for a metal's p."}, "notes": ["Our DFT code projects the states on free atoms' orbitals, made orthogonal by Löwdin's method, and our own script averages over energy, so counts and shares are approximate.", "A shell's centre is the mean energy of the middle 80% of its filled states, over all its element's atoms, and its marks are the means around their 10% and 90% points. Its count includes its share of the bonds, so a formally empty shell has one too.", "Energies are from the valence-band top, and states are counted down to −12 eV. A shell may have gaps between its marks, so its centre is a mean and needn't be a level. Weight in a distant band can pull a mark far out, and the centre too.", "The shares of the highest filled and the lowest empty state are means over any states that are degenerate with them. Those within 0.3 eV can differ, since a flatter band nearby can outweigh that state.", "The rest of the states lies in shells that aren't named, such as most elements' outer s, or in no orbital, as between the atoms. Most metals' empty p shells aren't projected on, so their neighbours' counts and shares take in part of that weight."], "caution": "Some of these results are doubtful; see the notes after them.", "values": {"filled_shells": {"N 2p": {"electrons_per_atom": 3.5, "centre_eV": -7.58, "lower_mark_eV": -11.9, "upper_mark_eV": -3.1}, "H 1s": {"electrons_per_atom": 0.6, "centre_eV": -6.99, "lower_mark_eV": -10.9, "upper_mark_eV": -3.8}, "Pd 4d": {"electrons_per_atom": 8.8, "centre_eV": -1.35, "lower_mark_eV": -3.9, "upper_mark_eV": -0.1}, "B 2p": {"electrons_per_atom": 1.3, "centre_eV": -5.5, "lower_mark_eV": -9.1, "upper_mark_eV": -3.2}, "C 2p": {"electrons_per_atom": 2.8, "centre_eV": -5.52, "lower_mark_eV": -10.7, "upper_mark_eV": -2.1}, "O 2p": {"electrons_per_atom": 4.9, "centre_eV": -4.56, "lower_mark_eV": -8.7, "upper_mark_eV": -2.2}, "Cl 3p": {"electrons_per_atom": 5.5, "centre_eV": -1.97, "lower_mark_eV": -3.9, "upper_mark_eV": -0.4}}, "shares_within_0.3_eV_of_the_valence_band_top_percent": {"Pd 4d": 58, "Cl 3p": 38, "C 2p": 1, "O 2p": 1, "the rest": 2}, "shares_within_0.3_eV_of_the_conduction_band_bottom_percent": {"Cl 3p": 44, "Pd 4d": 42, "C 2p": 5, "N 2p": 1, "the rest": 6}, "shares_of_the_highest_filled_state_percent": {"Pd 4d": 55, "Cl 3p": 43, "the rest": 1}, "shares_of_the_lowest_empty_state_percent": {"Pd 4d": 41, "Cl 3p": 38, "C 2p": 10, "N 2p": 3, "H 1s": 1, "the rest": 7}}, "structure": {"cell": {"a": 7.804, "b": 7.31, "c": 8.24, "alpha": 62, "beta": 84.47, "gamma": 78.56}, "sites": [["N", "2i", 0.5162, 0.8082, 0.3647], ["H", "2i", 0.0441, 0.6442, 0.5139], ["H", "2i", 0.1076, 0.343, -0.02], ["H", "2i", 0.2836, 0.7276, 0.3531], ["H", "2i", 0.2634, 0.2647, 0.2776], ["H", "2i", 0.2465, 0.1135, 0.6238], ["H", "2i", 0.5269, 0.8735, 0.2241], ["H", "2i", 0.5321, 0.4058, 0.1206], ["Pd", "1a", 0, 0, 0], ["B", "2i", 0.1877, 0.5385, 0.7353], ["C", "2i", 0.3736, 0.7254, 0.4461], ["C", "2i", 0.3503, 0.6455, 0.6344], ["C", "2i", 0.3675, 0.2672, 0.3539], ["C", "2i", 0.3544, 0.1861, 0.5422], ["C", "2i", 0.5166, 0.3482, 0.2671], ["O", "2i", 0.0497, 0.5428, 0.6428], ["O", "2i", 0.2008, 0.4229, 0.9205], ["Cl", "2i", 0.0161, 0.0434, 0.2586], ["Cl", "2i", 0.3006, 0.8903, 0.0042]], "relaxed_in": "r²SCAN+rVV10", "starting_structure": "a measured one from the Crystallography Open Database"}, "ground_state": {"method": "r²SCAN+rVV10", "program": "our DFT code", "energy_above_hull_meV_per_atom": 197, "magnetic_order": "none"}, "notes_on_the_results": {"notes": ["What a shell has below the lowest energy that is counted, as in the 2s bands of N, O and F, is left out, so its count can be short. That limit may run through a band here, so the marks and centres of N 2p, H 1s and C 2p may depend on it.", "The remaining notes are on the crystal's structure and ground state.", "The crystal's relaxation moved far from the starting structure.", "Its cell's a ends 13% longer than in the measured structure from which it began, which is beyond the usual error.", "In our tests on crystals of molecules, so narrow a gap in r²SCAN+rVV10 was typically 25 to 40% narrower than HSE06's."]}, "run_times": {"this_property": ["Our DFT code, r²SCAN+rVV10 single point with density of states (37 atoms, 4×4×4 k-mesh, 576-point k-mesh for the density of states): 55 s on 16 vCPUs (AMD EPYC)."]}}